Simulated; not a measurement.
{"property": "how strain changes a hop's barrier", "host": "α-Al2O3", "formula": "Al2O3", "defect": "an interstitial Hf", "symbol": "Hf_i", "method": "Plane-wave PAW DFT, in a supercell of 190 sites with one k-point away from Γ, Gaussian smearing of 0.01 eV and no symmetry, at 0 K and without vibrations, dispersion or spin–orbit coupling. The starts are the lowest form and the highest saddle of the lowest path for long-range travel that a search with elastic bands had found in r²SCAN, without strain and with an older build. r²SCAN relaxed the atoms to 0.005 eV/Å without strain, and to 0.01 at each strain of the series. The saddle, to twice those forces, came from a minimum-mode search that tested its curvature and order once but not its ends, and was mostly followed by relaxations across that mode and our own Newton steps along it. HSE06 and PBEsol each moved the atoms again, without strain. Each method has its own lattice and elastic constants, and its cutoff's middle is 570 eV in r²SCAN, 510 eV in HSE06 and 510 eV in PBEsol. Each relaxed cell was searched for lower electronic states. A strained one starts from the unstrained structure and magnetic order, so another form may come lower under strain. Dipoles come from the stress less the perfect supercell's, averaged over the defect's own symmetry. Charged formation energies have Kumagai and Oba's correction, with r²SCAN's static permittivity and its slope in the strain. Their dipoles take the band edge's own slope, in place of the program's estimated offset. A barrier is a plain difference of energies.", "known_error": "This kind missed its check against measurements. The main methods missed five measured migration volumes, all small, by 93% of their mean size on average. Only one was in a host with a gap, germanium, where r²SCAN has the right sign but over twice the size. No saddle's anisotropy was checked. A migration volume can depend on the supercell's size, mostly in oxides and Ge. In r²SCAN a larger supercell changed 13 of 77 migration volumes by over 10% and 0.5 Å³, with a median of 19% among those. Ten of them were among the 32 in oxides, and two among the five in Ge.", "definitions": "Strain and stress are positive in tension. The conventional cell's a lies along x and its b in the plane of x and y, and tensors are listed as xx, yy, zz, yz, xz and xy. The elastic dipole is minus the formation energy's slope in the strain, with the atoms' chemical potentials fixed. The relaxation volume is that energy's slope in the pressure, where 1 Å³ is 6.24 meV/GPa. It's the crystal's change of volume at a fixed number of sites. An atom's listed neighbours are only its nearest, and may leave out bonds that are over about a tenth longer. A charged defect's values depend on where its electrons go, and have the Fermi level tied to the valence band's top unless they name the conduction band. Where a strain splits either edge, dipoles and slopes take its mean. The barrier is the saddle's energy over the lowest form's, which needn't lie beside it, and leaves out the defect's formation. The migration dipole is the saddle's less the mean over the lowest form's orientations, and a positive migration volume means that pressure raises the barrier. Under biaxial strain the crystal is a film on the named plane with a free face, and under uniaxial stress a bar along the named direction with free sides, both by linear elasticity. Slopes are for the printed orientation under each equivalent plane or direction. The series takes at each sign the one that lowers the energy most, as if the defect could turn, and does so for the form and the saddle separately, so it gives the easiest copy of this hop, which needn't be enough for long-range travel. The barrier's slopes hold only while a strain splits the lowest form's orientations by less than kT.", "notes": ["This charge needn't be the stable one at a given Fermi level.", "Without strain, one such path runs only along one line, or any equivalent one, and the search found none as low that spreads further.", "In r²SCAN the search for lower electronic states lowered the saddle by 0.04 eV, and the values are for that lower state.", "At some strains the program doubted the state or energy of the saddle (changed_orbitals)."], "host_crystal": {"space_group": "R-3c", "a_b_c_Å": {"r²SCAN": [4.759, 4.759, 12.996], "HSE06": [4.753, 4.753, 12.98], "PBEsol": [4.774, 4.774, 13.014]}, "volume_per_atom_Å3": {"r²SCAN": 8.5, "HSE06": 8.46, "PBEsol": 8.56}, "bulk_modulus_GPa": {"r²SCAN": 255, "HSE06": 258, "PBEsol": 242}, "elastic_constants_in_r²SCAN_GPa": {"C11": 499, "C12": 162, "C13": 119, "C14": 22, "C24": -22, "C33": 503, "C44": 150, "C56": 22, "C66": 168}, "band_gap_eV": {"r²SCAN": 7.15, "HSE06": 8.17, "PBEsol": 6.04}, "gap_under_pressure_meV_per_GPa": {"r²SCAN": 49.6, "HSE06": 51.3, "PBEsol": 49.4}}, "lowest_form": {"charge": 2, "net_spin_μB": 0, "structure_in_r²SCAN": {"point_group_within_0.1_Å": "3", "in_words": "One Hf has 3 O at 1.95 Å, 3 O at 2.36 Å and 2 Al at 2.47 to 2.50 Å, and lies 0.75 Å from a site of Al, which in the perfect crystal has 6 neighbours at a mean 1.91 Å. One Al lies between the sites, with 6 O at 1.88 to 1.93 Å, 1 Al at 2.38 Å and 1 Hf at 2.50 Å. The host's other largest moves are Al by 0.57 Å, O by 0.43 Å, O by 0.43 Å and O by 0.43 Å.", "nearest_atoms_Å": ["Al 0.00 0.00 1.25", "Hf 0.00 0.00 -1.25", "O 0.77 1.49 0.41", "O -1.68 -0.08 0.41", "O 0.91 -1.41 0.41", "O -0.81 1.28 2.44", "O 1.51 0.06 2.44", "O -0.71 -1.34 2.44", "O 1.88 0.00 -1.76", "O -0.94 1.63 -1.76", "O -0.94 -1.63 -1.76", "Al 0.00 0.00 3.63", "Al 0.00 0.00 -3.72"]}, "Bader_charges_and_volumes_in_r²SCAN": "Hf +1.42 e and 12.8 Å³; Al +2.57 e and 3.0 Å³; the perfect host's Al +2.60 e and 3.1 Å³; the perfect host's O -1.73 e and 12.1 Å³", "elastic_dipole_eV": {"r²SCAN": [36.2, 36.2, 62.2, 0.0, 0.0, 0.0], "HSE06": [36.2, 36.2, 63.0, 0.0, 0.0, 0.0], "PBEsol": [34.1, 34.1, 59.5, 0.0, 0.0, 0.0]}, "relaxation_volume_Å3": {"r²SCAN": 28.5, "HSE06": 28.5, "PBEsol": 28.6}, "relaxation_volume_with_the_Fermi_level_at_the_conduction_band_Å3": {"r²SCAN": 44.4, "HSE06": 44.9, "PBEsol": 44.4}}, "saddle": {"charge": 2, "net_spin_μB": 0, "structure_in_r²SCAN": {"point_group_within_0.1_Å": "1", "in_words": "One Hf has 6 O at 2.04 to 2.13 Å, 1 Al at 2.43 Å and 3 Al at 2.75 to 2.90 Å, and lies on a site of Al, which in the perfect crystal has 6 neighbours at a mean 1.91 Å. One Al lies between the sites, with 3 O at 1.75 to 1.88 Å, 3 Al at 2.32 to 2.40 Å and 1 Hf at 2.43 Å. The host's other largest moves are Al by 0.47 Å, O by 0.41 Å, O by 0.38 Å and Al by 0.36 Å. The largest moments, in μB, are 0.14 on Hf.", "nearest_atoms_Å": ["Hf 0.47 0.02 1.12", "Al -0.47 -0.02 -1.12", "O -0.23 -1.36 -2.21", "O -0.32 1.54 -1.88", "O -1.51 0.36 0.40", "O 1.45 1.61 0.28", "O 1.37 -1.65 0.32", "O -0.28 -1.30 2.53", "O 2.03 0.12 2.53", "O -0.34 1.39 2.55", "Al 0.72 0.05 -3.11", "Al -2.13 -1.52 -0.38", "Al -2.17 1.66 -0.90", "Al 0.47 0.09 3.86", "Al 0.49 -2.80 1.65", "Al 2.91 1.51 1.63"]}, "Bader_charges_and_volumes_in_r²SCAN": "Hf +1.98 e and 11.2 Å³; Al +1.92 e and 5.3 Å³", "elastic_dipole_eV": {"r²SCAN": [38.7, 39.0, 59.5, -0.5, -9.6, -6.1], "HSE06": [39.4, 39.8, 59.4, -0.3, -10.4, -6.7], "PBEsol": [36.4, 38.0, 57.2, -0.4, -9.6, -6.5]}, "relaxation_volume_Å3": {"r²SCAN": 29.0, "HSE06": 29.0, "PBEsol": 29.4}, "relaxation_volume_with_the_Fermi_level_at_the_conduction_band_Å3": {"r²SCAN": 44.9, "HSE06": 45.5, "PBEsol": 45.2}}, "hop": {"largest_moves_between_its_ends": "Al by (-2.3, -1.0, -0.2) Å, Al by (0.1, -0.3, 1.8) Å and Hf by (-0.1, -0.1, -0.9) Å", "barrier_eV": {"r²SCAN": 2.8, "HSE06": 2.76, "PBEsol": 2.52}, "migration_dipole_eV": {"r²SCAN": [2.4, 2.8, -2.8, -0.5, -9.6, -6.1], "HSE06": [3.2, 3.6, -3.7, -0.3, -10.4, -6.7], "PBEsol": [2.3, 3.8, -2.4, -0.4, -9.6, -6.5]}, "migration_volume_Å3": {"r²SCAN": 0.4, "HSE06": 0.5, "PBEsol": 0.8}, "slopes_of_the_barrier": {"meV_per_%_of_biaxial_strain": {"(0 0 1)": {"r²SCAN": -65, "HSE06": -85, "PBEsol": -74}}, "meV_per_%_of_strain_under_uniaxial_stress": {"[1 0 0]": {"r²SCAN": -22, "HSE06": -28, "PBEsol": -17}, "[0 1 0]": {"r²SCAN": -76, "HSE06": -89, "PBEsol": -89}, "[1 1 0]": {"r²SCAN": 29, "HSE06": 28, "PBEsol": 28}}}, "classical_rates_with_an_assumed_prefactor_of_1e13_per_s": {"at_400_°C": {"log10_of_hops_per_s": {"r²SCAN": -8.0, "HSE06": -7.7, "PBEsol": -5.9}, "factor_at_1_GPa_of_pressure": {"r²SCAN": 0.95, "HSE06": 0.94, "PBEsol": 0.92}, "range_of_the_methods_in_decades": 2.1}, "at_1000_°C": {"log10_of_hops_per_s": {"r²SCAN": 1.9, "HSE06": 2.1, "PBEsol": 3.0}, "factor_at_1_GPa_of_pressure": {"r²SCAN": 0.98, "HSE06": 0.97, "PBEsol": 0.96}, "range_of_the_methods_in_decades": 1.1}}}, "agreement_of_the_methods": "Each of the defect's volumes and slopes has 3 methods. Of the 9 that aren't close to zero, they agree on every sign, and their range is a median 4% of the largest size.", "series_in_r²SCAN": {"hydrostatic_pressure": {"volume_change_%": [-1.5, 0.0, 1.5], "pressure_GPa": [3.96, 0.0, -3.71], "lowest_form": {"mean_distance_from_Hf_to_its_3_nearest_O_Å": [1.946, 1.951, 1.956]}, "saddle": {"mean_distance_from_Hf_to_its_6_nearest_O_Å": [2.082, 2.09, 2.099]}, "barrier_eV": [2.817, 2.805, 2.796]}, "biaxial_strain_on_(0 0 1)": {"strain_%": [-2.0, -1.0, 0.0, 1.0, 2.0], "stress_GPa": [-12.97, -6.27, 0.0, 5.85, 11.31], "volume_change_per_unit_strain": 1.53, "lowest_form": {"mean_distance_from_Hf_to_its_3_nearest_O_Å": [1.934, 1.943, 1.951, 1.959, 1.967]}, "saddle": {"mean_distance_from_Hf_to_its_6_nearest_O_Å": [2.066, 2.079, 2.09, 2.102, 2.112]}, "barrier_eV": [2.91, 2.86, 2.805, 2.726, 2.609]}, "uniaxial_stress_along_[1 0 0]_unless_another_is_named": {"strain_%": [-1.0, 0.0, 1.0], "stress_GPa": [-4.31, 0.0, 4.23], "volume_change_per_unit_strain": 0.54, "lowest_form": {"mean_distance_from_Hf_to_its_3_nearest_O_Å": [1.948, 1.951, 1.954]}, "saddle": {"direction": ["[1 1 0]", null, "[0 1 0]"], "mean_distance_from_Hf_to_its_6_nearest_O_Å": [2.088, 2.09, 2.094]}, "barrier_eV": [2.772, 2.805, 2.724]}}, "run_times": ["r²SCAN relaxation and search for lower states of the perfect supercell, in the DFT code (190 atoms): 118 s on 8 vCPUs (AMD EPYC).", "r²SCAN relaxation and search for lower states, in the DFT code (191 atoms): 188 s on 8 vCPUs (AMD EPYC).", "r²SCAN relaxations and searches for lower states under strain of the perfect supercell, in the DFT code, 5 runs (190 atoms): 191 to 291 s each on 8 vCPUs (AMD EPYC).", "r²SCAN relaxations and searches for lower states under strain, in the DFT code (191 atoms): 2,901 s on 8 vCPUs (Intel Xeon).", "r²SCAN saddle search and search for lower states, in the DFT code (191 atoms): 2,994 s on 8 vCPUs (Intel Xeon).", "r²SCAN saddle searches and searches for lower states under strain, in the DFT code (191 atoms): 7,564 s on 8 vCPUs (Intel Xeon).", "HSE06 relaxation and search for lower states of the perfect supercell, in the DFT code (190 atoms): 35 s on one H200.", "HSE06 relaxation and search for lower states, in the DFT code (191 atoms): 33 s on one H100.", "HSE06 saddle search and search for lower states, in the DFT code (191 atoms): 105 s on one H100.", "PBEsol relaxation and search for lower states of the perfect supercell, in the DFT code (190 atoms): 55 s on 8 vCPUs (AMD EPYC).", "PBEsol relaxation and search for lower states, in the DFT code (191 atoms): 100 s on 8 vCPUs (Intel Xeon).", "PBEsol saddle search and search for lower states, in the DFT code (191 atoms): 852 s on 8 vCPUs (Intel Xeon)."]}